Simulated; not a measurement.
{"property": "hyperfine couplings of a paramagnetic defect, as ESR and ENDOR would see them", "host": "diamond", "formula": "C", "defect": "Hf on a site of C", "symbol": "Hf_C", "charge": 1, "spin_S": "1/2", "method": "Every coupling is calculated by DFT, and not measured, in the plane-wave PAW program VASP 6.6.1 (a patched build), with the tensors as in Szász, Hornos, Marsman and Gali (Phys. Rev. B 88, 075202). Each is under its method's name: the screened hybrid HSE06; DD-PBE0, an unscreened hybrid with a share of 1/ε∞ = 0.173 of exact exchange (with ε∞ from r²SCAN in our DFT code); the meta-GGA r²SCAN; or the GGA PBEsol. With less exact exchange a trapped carrier tends to spread further. The cell has 216 sites, on r²SCAN's lattice from our DFT code, with the Γ point alone, a cutoff of 400 eV and the PAW files C and Hf_sv. The starting structure and the spin came from an earlier search over sites, shapes and spins, in r²SCAN and HSE06 in our DFT code. HSE06 relaxed it at that spin, aiming at forces under 0.05 eV/Å. Each method was then made self-consistent at that one structure and spin, from HSE06's orbitals. The contact term includes VASP's perturbative term for the core's polarisation at C, which VASP finds with a GGA's potential in every method. It leaves out the frozen core's polarisation at Hf. No quadrupole coupling is given for Hf, as the field gradient there depends too much on the PAW file or on spin–orbit coupling. The calculation is scalar-relativistic, with no spin–orbit coupling, and so has no g shift and no orbital term. It has no vibrations either. Nuclear spins, moments and abundances are from EasySpin's table, after Stone (IAEA INDC(NDS)-0658 and 0650).", "lab_check": "Couplings of a host's own d metal, or of a guest like it, with spin in its d shell are hardly checked, and may be as poor as those of other transition metals. For transition-metal guests' own nuclei, the method missed its check against 28 measured couplings: HSE06's median error in a coupling's size was 39%, with 8 within 30%. DD-PBE0's was 39%, r²SCAN's 51% and PBEsol's 48%. Even the 16 d³ and d⁵ ions of V to Fe, which have little orbital moment, were all too small in size in HSE06, by 30 to 57%. The 5 d⁷ and d⁸ ions of Co, Ni and Cu, whose orbital term is left out, were all too large, by 15 to 216%. For nuclei other than transition-metal guests' own, the method passed its check against 73 measured couplings of 45 centres: HSE06's median error in a coupling's size was 7%, with 65 within 30%. DD-PBE0's was 7%, r²SCAN's 10% and PBEsol's 19%. HSE06's median error in 16 measured quadrupole couplings' sizes was 8%, and 58 of 71 centres had the point group of their source's model. Signs weren't checked, and many of the measured values were read from abstracts or from others' tables. Another 8 measured centres have no finished calculation.", "known_error": "In tests in HSE06 on a few centres, the largest coupling of the atom with the most spin changed by up to 7% in a cell twice as large (5 centres, in SiC, AlN, Si₃N₄ and HfO₂), by up to 3% with a higher cutoff and finer grids (9 centres), and by under 1% when relaxed further (10). In the first two of those tests, weaker couplings changed by up to 11% and 6%. All of those were at the Γ point. For five more centres in smaller cells of InGaZnO₄, In₂O₃ and ZnO, three of them at a mean-value point, the higher cutoff and finer grids changed none by over 4%. In narrower gaps the spin reaches further, and the errors are larger: for Se⁺ in Si, in PBEsol, 512 sites on a mesh changed the nearest Si's coupling by about 20%, and a weaker one by over a factor of two. Each PAW file was tested on a few small radicals or free ions, against all-electron X2C in PySCF in the same functional, with the coupling's operator by our own code. Each isotope below has VASP's error in a for the worst test with s-like spin, and for the worst with pure p or d spin, whose a comes from polarisation alone, where there was such a test. Those errors are percentages of the all-electron HSE06 value, and a positive one lies on the side away from zero. With p or d spin, much of r²SCAN's and PBEsol's difference from HSE06 in a is this error in the core's treatment, so b and the atoms' spins compare the functionals more fairly. The field gradients weren't tested in that way. Quadrupole couplings of B, Zn, Ga, Ge and In may be somewhat off. Searching 47 defects again, with three times the random moves, found a state that was over 0.1 eV lower at 5 of their 154 stable charges (3%), all in oxides.", "definitions": "Couplings are for H = S·A·I, with the state's whole spin S, and include the sign of the isotope's magnetic moment. The isotropic part a is the contact term. The axial part b is half of the dipolar principal value of largest size, so an axial tensor has a + 2b along its axis and a − b across it. At g = 2, 28.0 MHz splits a line by 1 mT. Vzz is the electric field gradient's principal value of largest size, and η is |Vxx − Vyy|/|Vzz|. In the methods other than HSE06, b and Vzz are from the principal values whose axes lie nearest to HSE06's. An atom's spin is the net spin, in electrons, of all the space that is nearer to it than to any other atom, so a vacancy's is shared among its neighbours. The parts by angular momentum are those within its PAW sphere, which misses much of a diffuse orbital and can take in some of a neighbour's. Places are in Å from the defect's middle. They and the axes are in the Cartesian frame of the primitive cell below. A small v is a vacancy.", "notes": ["Spin lies in the d shell of Hf. Except in high-spin d⁵ and octahedral d³, the missing orbital term can change its couplings by up to a factor of three, or even their sign.", "A list of an atom's neighbours stops at twelve, so more can lie within its range of lengths."], "structure_in_HSE06": {"in_words": "One Hf lies 0.40 Å from a 4-fold site of C, with 12 C at 1.89 to 2.66 Å.", "atoms_as_element_x_y_z_spin": ["Hf 0.00 0.00 0.00 0.13", "C -0.99 0.80 -1.41 0.26", "C 1.41 0.80 0.99 0.26", "C -0.87 -1.46 0.87 0.00", "C 1.14 -1.28 -1.15 0.00"]}, "spin_on_all_atoms_by_element": {"HSE06": {"C": 0.87, "Hf": 0.13}, "DD-PBE0": {"C": 0.86, "Hf": 0.14}, "r²SCAN": {"C": 0.88, "Hf": 0.12}, "PBEsol": {"C": 0.87, "Hf": 0.13}}, "isotopes": {"¹⁷⁷Hf": {"I": "7/2", "γ/2π_MHz/T": 1.728, "Q_barn": 3.37, "natural_abundance_percent": 18.6, "tests_on_radicals": {"with pure d spin": "none", "with s-like spin": {"all_electron_a_in_HSE06_MHz": 511, "VASP's_error_percent": {"HSE06": 10, "r²SCAN": 10, "PBEsol": 12}}, "VASP's_error_in_b_in_HSE06_percent": -7}}, "¹³C": {"I": "1/2", "γ/2π_MHz/T": 10.708, "natural_abundance_percent": 1.07, "tests_on_radicals": {"with s-like spin": {"all_electron_a_in_HSE06_MHz": 288, "VASP's_error_percent": {"HSE06": 1, "r²SCAN": 9, "PBEsol": 5}}, "with pure p spin": {"all_electron_a_in_HSE06_MHz": 83.2, "VASP's_error_percent": {"HSE06": 5, "r²SCAN": 40, "PBEsol": 19}}, "VASP's_error_in_b_in_HSE06_percent": 3}}}, "about_the_shells": "No symmetry was imposed on the runs. The approximate point group has those of the crystal's operations that keep the nearby atoms within 0.07 Å (0.2 Å in a flexible network, if its bonds match), and the main spins and their couplings within 15%, in HSE06 or on a mesh if one was run. Spins and tensors are averaged over it, since the supercell and its k-point often have less symmetry than the defect. Where they split like nuclei by more than that, the group found is too low. A shell is the nuclei of one element that lie about as far from the defect's middle and whose principal values match within about 5% of the largest, by symmetry or by chance. Its values are their mean, and its place, neighbours and axis are those of one of them. Only the defect's own atoms, those with the most spin and the most strongly coupled are given, and none that lies nearly as close to the defect's image in the next cell. The values are for one frozen structure, whose spin can be gathered on fewer atoms than ESR finds. A real centre that hops or tunnels between like distortions shows their average, and one on another of the host's sites may differ.", "approximate_point_group": "Cs", "shells": [{"nucleus": "¹⁷⁷Hf", "count": 1, "role": "the defect's own", "place_Å": "0.00 0.00 0.00", "from_the_nearest_atom_with_the_most_spin_Å": 1.89, "neighbours": "12 C at 1.89 to 2.66 Å", "spin_on_each_atom": {"HSE06": 0.133, "DD-PBE0": 0.135, "r²SCAN": 0.125, "PBEsol": 0.131}, "spin_in_its_sphere_in_HSE06": {"s": -0.001, "p": 0.018, "d": 0.17}, "isotropic_a_MHz": {"HSE06": -46.5, "DD-PBE0": -40.2, "r²SCAN": -35.8, "PBEsol": -24.9}, "axial_b_MHz": {"HSE06": 32.3, "DD-PBE0": 30.0, "r²SCAN": 25.8, "PBEsol": 22.1}, "principal_values_in_HSE06_MHz": [-88.0, -69.6, 18.1], "axis_of_b_in_HSE06": "0.71 0.00 0.71"}, {"nucleus": "¹³C", "count": 2, "role": "the one with the most spin in HSE06", "place_Å": "-0.99 0.80 -1.41", "neighbours": "3 C at 1.46 to 1.53 Å and 1 Hf at 1.89 Å", "spin_on_each_atom": {"HSE06": 0.263, "DD-PBE0": 0.249, "r²SCAN": 0.229, "PBEsol": 0.193}, "spin_in_its_sphere_in_HSE06": {"s": 0.011, "p": 0.179}, "isotropic_a_MHz": {"HSE06": 38.0, "DD-PBE0": 31.7, "r²SCAN": 42.3, "PBEsol": 15.9}, "core's_part_of_a_in_HSE06_MHz": -39.9, "axial_b_MHz": {"HSE06": 33.7, "DD-PBE0": 31.9, "r²SCAN": 30.1, "PBEsol": 24.4}, "principal_values_in_HSE06_MHz": [105, 4.47, 4.15], "axis_of_b_in_HSE06": "0.52 -0.60 0.61"}, {"nucleus": "¹³C", "count": 2, "place_Å": "-0.72 2.41 -2.91", "from_the_nearest_atom_with_the_most_spin_Å": 2.22, "neighbours": "4 C at 1.51 to 1.55 Å", "spin_on_each_atom": {"HSE06": 0.035, "DD-PBE0": 0.035, "r²SCAN": 0.034, "PBEsol": 0.031}, "spin_in_its_sphere_in_HSE06": {"s": 0.004, "p": 0.022}, "isotropic_a_MHz": {"HSE06": 26.6, "DD-PBE0": 25.0, "r²SCAN": 25.7, "PBEsol": 19.3}, "core's_part_of_a_in_HSE06_MHz": -4.39, "axial_b_MHz": {"HSE06": 4.73, "DD-PBE0": 4.64, "r²SCAN": 4.62, "PBEsol": 4.05}, "principal_values_in_HSE06_MHz": [36.0, 21.9, 21.8], "axis_of_b_in_HSE06": "0.47 -0.61 0.64"}, {"nucleus": "¹³C", "count": 2, "place_Å": "1.10 2.41 2.54", "from_the_nearest_atom_with_the_most_spin_Å": 2.26, "neighbours": "4 C at 1.51 to 1.55 Å", "spin_on_each_atom": {"HSE06": 0.016, "DD-PBE0": 0.016, "r²SCAN": 0.015, "PBEsol": 0.014}, "spin_in_its_sphere_in_HSE06": {"s": 0.002, "p": 0.01}, "isotropic_a_MHz": {"HSE06": 10.9, "DD-PBE0": 9.96, "r²SCAN": 10.4, "PBEsol": 7.03}, "core's_part_of_a_in_HSE06_MHz": -2.02, "axial_b_MHz": {"HSE06": 2.32, "DD-PBE0": 2.27, "r²SCAN": 2.26, "PBEsol": 1.95}, "principal_values_in_HSE06_MHz": [15.5, 8.73, 8.34], "axis_of_b_in_HSE06": "0.42 0.62 0.66"}, {"nucleus": "¹³C", "count": 2, "place_Å": "-2.56 0.58 -2.92", "from_the_nearest_atom_with_the_most_spin_Å": 2.19, "neighbours": "4 C at 1.51 to 1.55 Å", "spin_on_each_atom": {"HSE06": 0.014, "DD-PBE0": 0.014, "r²SCAN": 0.014, "PBEsol": 0.014}, "spin_in_its_sphere_in_HSE06": {"s": 0.001, "p": 0.009}, "isotropic_a_MHz": {"HSE06": 7.22, "DD-PBE0": 6.62, "r²SCAN": 6.84, "PBEsol": 4.5}, "core's_part_of_a_in_HSE06_MHz": -1.91, "axial_b_MHz": {"HSE06": 2.32, "DD-PBE0": 2.31, "r²SCAN": 2.41, "PBEsol": 2.17}, "principal_values_in_HSE06_MHz": [11.9, 4.99, 4.81], "axis_of_b_in_HSE06": "0.69 -0.26 0.68"}, {"nucleus": "¹³C", "count": 2, "place_Å": "0.17 -2.16 1.65", "from_the_nearest_atom_with_the_most_spin_Å": 3.28, "neighbours": "4 C at 1.48 to 1.57 Å", "spin_on_each_atom": {"HSE06": 0.005, "DD-PBE0": 0.005, "r²SCAN": 0.005, "PBEsol": 0.006}, "spin_in_its_sphere_in_HSE06": {"s": 0.001, "p": 0.002}, "isotropic_a_MHz": {"HSE06": 10.1, "DD-PBE0": 10.3, "r²SCAN": 10.7, "PBEsol": 10.7}, "core's_part_of_a_in_HSE06_MHz": -0.2, "axial_b_MHz": {"HSE06": 0.68, "DD-PBE0": 0.68, "r²SCAN": 0.66, "PBEsol": 0.63}, "principal_values_in_HSE06_MHz": [11.4, 9.49, 9.29], "axis_of_b_in_HSE06": "-0.03 0.97 -0.25"}, {"nucleus": "¹³C", "count": 2, "place_Å": "2.03 1.51 -0.16", "from_the_nearest_atom_with_the_most_spin_Å": 1.49, "neighbours": "4 C at 1.49 to 1.58 Å and 1 Hf at 2.54 Å", "spin_on_each_atom": {"HSE06": 0.015, "DD-PBE0": 0.017, "r²SCAN": 0.015, "PBEsol": 0.02}, "spin_in_its_sphere_in_HSE06": {"s": -0.001, "p": 0.006}, "isotropic_a_MHz": {"HSE06": -6.99, "DD-PBE0": -5.92, "r²SCAN": -4.6, "PBEsol": -2.97}, "core's_part_of_a_in_HSE06_MHz": -1.55, "axial_b_MHz": {"HSE06": 3.0, "DD-PBE0": 3.05, "r²SCAN": 3.09, "PBEsol": 2.95}, "principal_values_in_HSE06_MHz": [-10.6, -9.4, -0.98], "axis_of_b_in_HSE06": "0.81 0.57 0.10"}, {"nucleus": "¹³C", "count": 2, "place_Å": "0.24 1.52 1.67", "from_the_nearest_atom_with_the_most_spin_Å": 1.53, "neighbours": "4 C at 1.51 to 1.60 Å and 1 Hf at 2.27 Å", "spin_on_each_atom": {"HSE06": 0.001, "DD-PBE0": 0.003, "r²SCAN": 0.003, "PBEsol": 0.007}, "spin_in_its_sphere_in_HSE06": {"s": -0.001, "p": -0.002}, "isotropic_a_MHz": {"HSE06": -8.13, "DD-PBE0": -7.1, "r²SCAN": -5.96, "PBEsol": -4.13}, "core's_part_of_a_in_HSE06_MHz": 0.21, "axial_b_MHz": {"HSE06": 1.77, "DD-PBE0": 1.77, "r²SCAN": 1.83, "PBEsol": 1.64}, "principal_values_in_HSE06_MHz": [-10.4, -9.38, -4.58], "axis_of_b_in_HSE06": "0.14 0.39 0.91"}], "agreement_between_methods": {"about": "Each is against HSE06. The overlap is 1 − Σ|s − s′|/Σ(|s| + |s′|) over all atoms, and is 1 where their spins are the same. The counts and the mean are over the shells above that have a principal value of 5 MHz or more in HSE06, and the mean is of the changes' sizes, in the principal value whose axis lies nearest to that of HSE06's largest.", "DD-PBE0": {"overlap_of_the_atoms'_spins": 0.97, "shells_with_the_same_sign_of_a": "8 of 8", "same_strongest_shell": true, "mean_change_in_the_largest_principal_value_percent": 7}, "r²SCAN": {"overlap_of_the_atoms'_spins": 0.92, "shells_with_the_same_sign_of_a": "8 of 8", "same_strongest_shell": true, "mean_change_in_the_largest_principal_value_percent": 10}, "PBEsol": {"overlap_of_the_atoms'_spins": 0.84, "shells_with_the_same_sign_of_a": "8 of 8", "same_strongest_shell": true, "mean_change_in_the_largest_principal_value_percent": 30}}, "host_crystal": {"space_group": "Fd-3m", "primitive_cell_Å": ["0.0000 1.7799 -1.7799", "-1.7799 -1.7799 0.0000", "0.0000 1.7799 1.7799"], "supercell_matrix": [[-3, 0, 3], [-3, 0, -3], [-3, -6, -3]], "nearest_image_Å": 10.7}, "run_times": ["a rough start in PBEsol or PBEsol+U, an HSE06 relaxation, and the couplings in HSE06 and then in the three other methods, in VASP (216 atoms): 2,748 s on 16 vCPUs (AMD EPYC)."]}